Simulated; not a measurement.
{"formula": "CoSb3", "space_group": "Im-3", "property": "the band gap as a Kohn–Sham gap plus an explicit derivative discontinuity", "method": {"name": "the GLLB-SC potential, starting from the crystal as relaxed in r²SCAN", "program": "GPAW 26.7.0", "run_in": "GLLB-SC", "in_general": "Kuisma and colleagues' potential (2010) models exact exchange, and jumps when an electron is added. It runs self-consistently on the ground state's structure, in any antiferromagnetic order, without spin–orbit coupling. Against measured gaps (Tran and Blaha's list, 2017), at measured cells, ours err by 0.35 eV without bias for 29 common s–p semiconductors. They average 0.8 eV too high for 19 wide-gap insulators, and 0.9 too low for four copper(I) compounds. GPAW gives the levels and the discontinuity, and our own scripts find the band edges. Any check in JDFTx uses pseudopotentials from an atomic solver of our own, since it can't read GPAW's files."}, "values": {"band_gap_in_GLLB-SC_in_eV": 0.26, "excess_of_the_least_direct_gap_over_the_band_gap_in_GLLB-SC_in_eV": 0}, "structure": {"cell": {"a": 9.056}, "sites": [["Co", "8c", 0.25, 0.25, 0.25], ["Sb", "24g", 0, 0.1586, 0.334]], "relaxed_in": "r²SCAN", "starting_structure": "a measured one from the Crystallography Open Database"}, "notes_on_the_results": {"notes": ["Band gap in GLLB-SC, by GPAW, on the structure that r²SCAN gave: 0.26 eV, direct, at Γ.", "The Kohn–Sham levels lie 0.19 eV apart, and the derivative discontinuity raises the empty ones by 0.07 eV.", "Band gap in r²SCAN itself, by our DFT code in the ground state: 0.43 eV, direct, at Γ."]}, "run_times": {"this_calculation": ["GPAW, GLLB-SC ground state and band-edge search (16 atoms, 4×4×4 k-mesh): 9.0 min on 16 vCPUs (AMD EPYC)."]}}